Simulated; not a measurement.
{"formula": "Ba2GeTe2Se2", "space_group": "P2_1/m", "property": "point defect", "of": {"defect": "Sb on Ge's site"}, "method": {"name": "DD-RSH-CAM supercell at one k-point, with the atoms held where r²SCAN+rVV10 left them after a search in PBEsol, and corrected for its size", "program": "VASP 6.6.1, with our DFT code for the band gap and the permittivities, and pydefect 0.10.1 for the correction", "known_error": "Seventeen donors' levels were 0.19 eV from measured ones on average, but the six deeper than 0.1 eV were 0.4 off and the worst 1.7."}, "notes": ["Charges from +1 to −1 were calculated, in a supercell of 56 atoms whose images lie 12.3 Å apart. There, at one mean-value k-point, away from Γ, VASP relaxed eleven defect structures with PBEsol, and then, with r²SCAN+rVV10, the best at each charge that the defect held. A relaxation stops, often at its first step in the second functional, once it is predicted to gain under 4 meV more in the first or 8 meV in the second, and that gain is counted. One that runs out of steps may have up to 50 meV left. The size correction (after Kumagai and Oba) uses a static permittivity of 11.3 to 14.1 by axis.", "Only the nearest neighbours are listed, so longer bonds may be left out.", "The remaining notes are on the crystal's structure and ground state.", "Without spin–orbit coupling, a narrow gap in r²SCAN+rVV10 of a compound of Sb, Te, Hg or Tl can be too wide as well as too narrow.", "With spin–orbit coupling a gap in r²SCAN+rVV10 is usually too narrow, so it needn't be nearer the real one than the gap without."], "values": {"host_band_gap_eV": 1.93, "stable_charges": [1, 0, -1], "transition_levels": [{"charges": "+1/0", "above_valence_band_eV": 0.92, "below_conduction_band_eV": 1.01}, {"charges": "0/-1", "above_valence_band_eV": 1.19, "below_conduction_band_eV": 0.74}]}, "structure": {"cell": {"a": 7.429, "b": 7.211, "c": 9.296, "beta": 108.36}, "sites": [["Ba", "2e", 0.219, 0.25, 0.0546], ["Ba", "2e", 0.2292, 0.25, 0.5568], ["Ge", "2e", 0.7856, 0.25, 0.1989], ["Te", "2e", 0.6062, 0.25, 0.3955], ["Te", "2e", 0.6144, 0.25, 0.9112], ["Se", "4f", 0.0039, 0.0041, 0.7458]], "relaxed_in": "r²SCAN+rVV10", "starting_structure": "a calculated one from the Materials Project"}, "ground_state": {"method": "r²SCAN+rVV10", "program": "our DFT code", "energy_above_hull_meV_per_atom": 0, "magnetic_order": "none"}, "notes_on_the_results": {"notes": ["VASP then ran DD-RSH-CAM on three of the defect's structures and on the perfect cell, with the atoms held. Those are the states that were stable in r²SCAN or might become so, and the hybrid hasn't tested any other charge. The valence-band top is the perfect cell's highest level, moved by r²SCAN's step from its k-point to the true top, and the gap of 1.9 eV is DD-RSH-CAM's by our DFT code. These values leave out spin–orbit coupling, which narrows the ground state's gap by 0.11 eV. DD-RSH-CAM's share of exact exchange falls from 100% at short range to 16% at long range, which is the inverse of the crystal's electronic permittivity, and is half way between at 0.4 Å.", "As the Fermi level rises through the gap, the defect's charge goes from +1 to 0, then −1. (+1/0) lies 0.92 eV above the valence-band top and 1.01 eV below the conduction-band bottom. (0/−1) lies 1.19 eV above the valence-band top and 0.74 eV below the conduction-band bottom.", "Counting from the valence-band top, the study from r²SCAN+rVV10's energies, in HSE06's gap of 1.6 eV, has (+1/0) at 0.48 eV; (0/−1) at 0.80 eV. That puts (+1/0) 1.07 eV and (0/−1) 0.75 eV below HSE06's conduction-band bottom.", "At a charge of +1, it has 2 Se at 2.50 Å and 2 Te at 2.71 Å, where Ge had 2 Se at 2.36 Å and 2 Te at 2.58 Å. At a charge of 0, with one unpaired electron and 74% of the atoms' spin on two Te, it has 2 Se at 2.55 Å and 2 Te at 2.85 to 2.87 Å, where Ge had 2 Se at 2.36 Å and 2 Te at 2.58 Å, and lies 0.3 Å off the site. At a charge of −1, it has 2 Se at 2.58 Å and 2 Te at 2.94 to 2.99 Å, where Ge had 2 Se at 2.36 Å and 2 Te at 2.58 Å, and lies 0.4 Å off the site."]}, "run_times": {"this_property": ["Our DFT code, r²SCAN DFPT permittivity and Born charges with their ground state (14 atoms, 60 k-points, further k-points of its own for the field's response): 3.7 min on 16 vCPUs (AMD EPYC).", "Our DFT code, RPA@r²SCAN dielectric matrix at one q-point with its ground state (14 atoms, 2 k-points, 1,972 empty bands, 150 eV screening cutoff): 1.8 min on 16 vCPUs (AMD EPYC).", "Our DFT code, DD-RSH-CAM single point (14 atoms, 36 k-points): 2.9 min on 32 vCPUs (AMD EPYC).", "Our DFT code, DD-RSH-CAM's screened stand-in single point with band energies (14 atoms, 36 k-points, bands at 3 k-points): 3.7 min on 32 vCPUs (AMD EPYC).", "Our DFT code, r²SCAN single point (14 atoms, 24 k-points): 16 s on 4 vCPUs (AMD EPYC).", "Our DFT code, r²SCAN single point (14 atoms, 90 k-points): 15 s on 16 vCPUs (AMD EPYC).", "Our DFT code, r²SCAN single point with band energies (14 atoms, 24 k-points, bands at 75 k-points): 16 s on 16 vCPUs (AMD EPYC).", "Our DFT code, r²SCAN single point with band energies (14 atoms, 24 k-points, bands at 22 k-points): 26 s on 4 vCPUs (AMD EPYC).", "Our DFT code, HSE06 single point with band energies (14 atoms, 36 k-points, bands at 3 k-points): 3.2 min on 32 vCPUs (AMD EPYC).", "Our DFT code, r²SCAN single point with band energies (14 atoms, 40 k-points, bands at 4 k-points): 19 s on 4 vCPUs (AMD EPYC).", "Our DFT code, r²SCAN DFPT Γ-point phonons, permittivity and Born charges with their ground state (14 atoms, 60 k-points, further k-points of its own for the field's response): 3.7 min on 16 vCPUs (AMD EPYC).", "pydefect, finite-size charge corrections, 12 runs: 2 to 3 s each on 4 vCPUs, summing to 28 s.", "Its runs, timed or not, include those on the perfect crystal, and the semilocal search for the defect's structures."]}}